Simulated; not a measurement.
{"formula": "Ag5Zn2In2", "space_group": "P-1", "property": "optical response and colour of a metal", "method": {"name": "r²SCAN", "program": "dft", "known_error": "In our tests on 21 metals, its reflectance near 633 nm missed the measured one by 4 percentage points in the median, but by 19 to 28 in copper, TiN and AuAl₂, and in an earlier test by 38 in VN."}, "notes": ["The spectrum is that of independent particles, without local fields or spin–orbit coupling. The free electrons' damping isn't calculated, but taken as 0.1 eV. The transitions between bands are smeared by 0.1 eV, and their lifetimes, which would smooth peaks and dips, are left out.", "A reflectance is a flat surface's at normal incidence, and the colour is that of its mirror reflection in daylight. They and ε are means over polarisations. The film is free-standing and has that mean ε, and the sunlight is AM1.5G. The sphere is far smaller than the wavelength, and a value for a range is a mean over photon energy.", "r²SCAN puts the filled d bands of Ag too high, so any transitions from them begin too low, in a true metal by some tenths of an eV.", "The lowest plasmon is taken as the first energy at which ε₁ rises through zero with an ε₂ under 2, or under 5 if that zero is sharp. The strongest peak of energy loss can lie far higher. Over 8 eV ε₁ often grazes zero, so the plasmon can be many eV wide, and another zero could have counted. Its energy hasn't been tested against measurement."], "structure": {"cell": {"a": 4.92, "b": 5.272, "c": 7.434, "alpha": 94.84, "beta": 103.7, "gamma": 117.93}, "sites": [["Ag", "1a", 0, 0, 0], ["Ag", "2i", 0.1228, 0.2283, 0.663], ["Ag", "2i", 0.4366, 0.8591, 0.6507], ["Zn", "2i", 0.2096, 0.42, 0.3445], ["In", "2i", 0.3384, 0.6767, 0.011]], "relaxed_in": "r²SCAN", "starting_structure": "a calculated one from the Alexandria database"}, "values": {"unscreened_plasma_energy_of_free_electrons_eV": 6.93, "least_unscreened_plasma_energy_over_polarisations_eV": 6.54, "polarisation_of_plasmon_and_onset": "in the direction in which the crystal conducts best", "lowest_plasmon_eV": 9.06, "interband_onset_eV": null, "reflectance_percent": {"450 nm": 78, "550 nm": 79, "633 nm": 81, "650 nm": 81}, "permittivity_at_633_nm": {"ε1": -24, "ε2": 17}, "interband_ε2": {"0.5 eV": 129, "0.75 eV": 82, "1 eV": 51, "1.25 eV": 37, "1.5 eV": 28, "2 eV": 16, "3 eV": 6.5, "5 eV": 2.7}, "plasmonic_quality_−ε1/ε2_at_633_nm": 1.4, "colour_CIELAB": {"L*": 91, "a*": 0, "b*": 1, "C*": 1}, "sunlight_absorbed_by_an_opaque_piece_percent": 18, "daylight_through_a_10_nm_film_percent": 21, "width_of_hyperbolic_range_eV": 0.0, "absorption_of_a_small_sphere_in_water_um2_per_um3": {"400 to 700 nm": 11, "700 to 1350 nm": 2.1}, "mean_interband_ε2_from_800_to_2500_nm": 60}, "ground_state": {"method": "r²SCAN", "program": "dft", "energy_above_hull_meV_per_atom": 81, "magnetic_order": "none"}, "notes_on_the_results": {"notes": ["The free electrons' plasma energy is 6.93 eV (7.4 at 19° from a, 6.8 at 44° from c and 6.5 at 25° from b). The plasmon is given for light polarised in the direction in which the crystal conducts best. With the transitions between bands, the lowest plasmon lies at 9.06 eV, where that polarisation's ε₁ rises through zero and ε₂, with the free electrons' part, is 1.6.", "For light polarised in the direction in which the crystal conducts best, the ε₂ of the transitions between bands is already over 1 at 0.3 eV, the lowest energy that is looked at, so no onset is given. A clear window, in which it stays under 1 just above the plasmon, is looked for only where the plasmon lies under 5 eV.", "At 633 nm, depending on the polarisation, the reflectance runs from 77 to 85%, a contrast of 8 points.", "Between 0.5 and 5 eV, a small sphere of it in water absorbs with its most prominent peak at 4.59 eV, where its cross-section for each volume is 191 μm² per μm³ and ε is −3.3 + 2.0i for the polarisation that absorbs most. The sphere's plasmon needs ε₁ near −3.5 and a small ε₂."]}, "run_times": {"this_property": ["r²SCAN single point with independent-particle optics (9 atoms, 400 k-points, 100-point k-mesh for the optics, 122 bands, k·p interpolation between the k-points): 84 s on 16 vCPUs (AMD EPYC)."]}}